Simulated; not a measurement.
{"material": "amorphous SiO₂/largely crystalline HfO₂ with an oxide layer of La, at 10.9×10¹⁴ cations/cm²", "family": "thinner and thicker dipole layers between amorphous silica and largely crystalline hafnia", "design": {"dopant": "La", "codopant": null, "share": 50, "cations": 12}, "added_cations_1e14_per_cm2": {"La": 10.88}, "method": "Learned potentials made this structure. NEP89 quenched the two films, and PET-MAD relaxed them, and then, with every mass set to 25 u, melted the middle of the stack at 5000 K, held it at 3200 K for 4.5 ps, cooled it to 1400 K in 9 ps and then to 100 K, and relaxed it. r²SCAN at 500 eV (PAW, Γ point, dipole correction) then relaxed it for up to 12 steps, towards 0.12 eV/Å. Atoms tagged 0 stayed where the potentials put them, and those tagged 2 moved as one body. The undoped stacks' and crystalline oxides' values were calculated beforehand in the DFT code, with the same PAW files. A threshold shift is the vacuum step of a blank, which is the same stack with a layer of HfO₂, less this stack's. The blank's layer has as many cations as this one. What HSE06 adds to the blank is taken from a blank with eight. No cell was tested for whether bonds still join the silica to the hafnia.", "check_against_measurements": "At this dose the method failed its check. With La, Al and Y, mean shifts from the blank were 0.37 V off, where predicting no shift gives 0.29, though the three came out in the measured order. From the stack with no layer, which wasn't the check's zero, they were 0.20 V off. The measured values were interpolated or scaled from other doses, and the other elements and quantities are unchecked at this one. Measured with La alone, in other stacks: −55 mV for each 10¹⁴/cm² (Suarez-Segovia et al., IEEE Electron Device Letters), and −0.35 V from a cap of unknown dose (Sato et al., VLSI Symposium 2008).", "limits": "There is no silicon channel, gate metal or fixed charge, and the layer was put at the interface by hand. The potentials have no explicit long-range electrostatics. PET-MAD's energies favour large dipoles more than r²SCAN's do, so it probably exaggerates differences between layers. The slab's free faces can set its gap. The melt's height is fixed by an assumed volume for each oxide, which the added thickness mostly repeats.", "note": "This is one small glass. Its step scatters from glass to glass by 0.6 to 1.2 V, depending on the layer, so only the mean of many is a prediction. A state's shares are as the DFT code divides it among the atoms, and another division would give other shares.", "zero_of_the_shifts": "The blank only adds HfO₂ to HfO₂, which should shift nothing, yet its vacuum step lies 0.41 ± 0.05 V from that of the stack with no layer, for an unknown cause. So the zero of these shifts is unsure by about that much, and those from the blank were mostly more negative than the measured ones.", "threshold_shift_of_all_cells_V": {"mean": -0.911, "standard_error": 0.063, "cells": 128, "mean_from_the_stack_with_no_layer": -0.501}, "r2SCAN": {"vacuum_step_hafnia_less_silica_eV": -1.057, "slab_gap_eV": 4.13, "highest_filled_state_shares": {"O": 0.9, "Si": 0.0, "Hf": 0.01, "La": 0.08}, "lowest_empty_state_shares": {"O": 0.47, "Si": 0.01, "Hf": 0.34, "La": 0.18}, "threshold_shift_V": -0.67, "largest_force_left_eV_per_angstrom": 0.174, "dopants": {"La": {"effective_coordination_number": 5.64, "oxygen_bond_angstrom": 2.432, "share_of_its_oxygens_on_Si": 0.25, "share_of_its_oxygens_on_Hf": 0.6}}, "Si_O_Si_bridges": 46, "oxygens_on_one_Si": 5, "O_O_bonds": 0}, "structure_from_the_learned_potentials": {"cell_angstrom": [10.5, 10.5, 31.0], "elements": "O O O Si O Si Si Si Si O O O Si O O Si O O Si O Si O O Si O Si O Si O Si O O O O O Si O O Si O Si O O O O O O Si O O O O O O O Si O Si Si Si Si O Si O O O O O Si O O O O Hf O Hf Hf O O O O O O O O O Hf Hf O O O Hf O Hf O O O O Hf O Hf O O O Hf O Hf Hf O O O O Hf Hf Hf O Hf Hf O Hf O O O Hf Hf Hf O O O Hf O Hf O O O O O O O O Hf O O O La O O O La O O La O O O La La La O La O O O La O O O La O La La O La O", "tags": "101001111001011111000011000010001111110101010010000100011110101101010100221221221222211121211122222122112111212212211112111122121221112121111222111111111111111111111111111111", "positions_angstrom": [[2.786, 5.071, 10.368], [8.64, 5.703, 7.652], [1.912, 9.701, 9.283], [5.654, 4.928, 6.843], [6.681, 10.021, 8.952], [5.461, 0.519, 8.969], [10.428, 5.053, 11.669], [2.818, 5.055, 11.985], [1.554, 4.777, 9.343], [6.353, 4.644, 8.289], [8.553, 8.902, 7.534], [0.978, 2.679, 12.607], [1.719, 0.686, 8.633], [7.691, 0.555, 11.893], [9.771, 6.531, 11.368], [9.149, 0.484, 11.178], [4.305, 9.904, 8.683], [0.004, 0.008, 12.044], [2.967, 1.622, 6.064], [2.766, 3.223, 5.753], [8.082, 9.222, 9.032], [2.188, 3.916, 8.122], [7.875, 7.847, 9.966], [0.855, 1.448, 11.452], [8.873, 7.211, 5.505], [7.969, 4.474, 8.499], [9.904, 9.843, 5.493], [2.728, 4.519, 6.707], [9.178, 4.296, 12.465], [0.227, 0.651, 6.034], [0.451, 7.987, 6.875], [4.494, 1.259, 5.571], [9.76, 1.932, 10.928], [9.152, 10.086, 9.848], [8.225, 4.352, 10.055], [3.21, 8.762, 9.089], [1.496, 1.627, 9.92], [7.233, 5.879, 11.856], [8.563, 2.838, 6.111], [2.472, 0.939, 12.125], [8.208, 5.837, 6.082], [5.495, 1.268, 10.435], [2.876, 1.287, 7.658], [5.556, 0.939, 13.167], [8.455, 3.114, 7.725], [5.592, 3.574, 5.977], [1.286, 5.408, 12.529], [9.53, 8.482, 6.321], [0.432, 0.506, 7.65], [6.58, 5.996, 6.034], [1.726, 0.815, 5.372], [3.766, 7.995, 10.401], [4.114, 5.325, 6.968], [0.811, 6.047, 8.661], [7.326, 1.817, 5.696], [2.53, 2.303, 13.025], [3.87, 6.204, 12.426], [8.237, 7.194, 11.424], [3.836, 7.832, 12.012], [1.43, 6.865, 7.409], [6.29, 1.482, 11.864], [1.761, 5.754, 6.258], [7.752, 4.327, 11.587], [0.386, 4.26, 10.34], [8.563, 4.352, 5.426], [3.37, 3.664, 12.618], [5.712, 1.647, 7.81], [6.777, 3.097, 11.951], [5.797, 2.002, 6.239], [1.348, 1.744, 17.803], [2.737, 7.598, 8.039], [9.898, 2.016, 5.73], [8.236, 3.238, 23.814], [9.71, 10.237, 25.199], [8.987, 1.898, 18.175], [9.711, 3.237, 25.199], [1.872, 8.487, 24.096], [8.06, 8.356, 18.12], [0.505, 4.985, 25.567], [2.985, 6.737, 23.811], [1.603, 1.472, 21.931], [5.706, 6.739, 23.617], [8.564, 1.488, 25.628], [3.313, 4.987, 25.625], [8.234, 6.74, 23.815], [6.846, 3.873, 15.539], [5.583, 3.084, 21.433], [9.093, 7.618, 16.525], [0.505, 8.488, 25.57], [6.976, 10.294, 19.915], [5.705, 10.237, 23.618], [5.54, 10.256, 21.415], [3.867, 6.417, 20.586], [0.263, 6.944, 21.514], [0.459, 3.236, 23.611], [5.753, 1.487, 25.574], [2.987, 3.237, 23.811], [8.565, 8.489, 25.628], [4.459, 3.236, 25.201], [4.4, 9.984, 19.636], [7.122, 1.488, 24.103], [3.312, 1.488, 25.624], [5.115, 8.447, 12.758], [1.65, 10.004, 19.802], [7.124, 4.988, 24.101], [9.605, 1.38, 21.668], [5.544, 6.904, 21.523], [0.397, 10.236, 21.419], [0.456, 10.236, 23.612], [6.499, 5.0, 21.794], [0.457, 6.738, 23.612], [8.566, 4.99, 25.627], [8.201, 8.526, 20.203], [7.12, 8.488, 24.104], [1.874, 4.985, 24.096], [9.498, 10.232, 19.771], [2.468, 5.048, 19.996], [2.996, 8.425, 20.15], [0.294, 3.457, 16.139], [4.456, 10.237, 25.202], [1.654, 8.503, 21.964], [6.964, 1.508, 21.937], [3.512, 7.947, 18.246], [0.016, 3.38, 18.136], [1.873, 1.488, 24.095], [9.71, 6.738, 25.199], [6.936, 8.518, 21.944], [5.754, 4.986, 25.572], [9.638, 8.649, 21.714], [4.457, 6.736, 25.202], [5.708, 3.236, 23.617], [8.259, 1.48, 20.155], [4.304, 2.192, 17.549], [6.488, 0.096, 16.249], [3.312, 8.487, 25.623], [4.366, 8.602, 21.721], [0.504, 1.488, 25.567], [9.096, 6.583, 20.451], [4.439, 1.414, 21.524], [1.327, 3.253, 19.889], [0.289, 3.038, 21.566], [2.984, 10.237, 23.812], [8.233, 10.238, 23.815], [5.752, 8.487, 25.576], [9.046, 4.582, 15.212], [5.068, 8.322, 15.485], [1.741, 9.122, 15.27], [7.57, 6.645, 15.592], [3.096, 1.523, 19.51], [10.414, 6.626, 15.216], [0.25, 8.118, 17.593], [0.038, 10.382, 17.603], [1.284, 5.002, 21.841], [8.333, 8.239, 12.629], [3.634, 5.449, 15.657], [5.664, 8.909, 17.767], [2.768, 3.36, 16.294], [6.51, 2.2, 17.041], [1.454, 6.899, 19.929], [3.55, 9.968, 14.226], [6.664, 2.836, 19.683], [9.288, 3.506, 20.251], [1.902, 4.847, 18.065], [0.272, 8.36, 13.6], [9.132, 9.216, 15.373], [9.188, 4.937, 17.655], [6.488, 7.203, 19.78], [2.087, 7.046, 16.707], [2.92, 1.859, 14.503], [6.943, 9.514, 14.215], [5.503, 6.065, 14.671], [4.002, 3.766, 20.375], [7.708, 5.114, 19.392], [2.495, 8.43, 12.687]]}, "structure_after_r2SCAN": {"cell_angstrom": [10.5, 10.5, 31.0], "elements": "O O O Si O Si Si Si Si O O O Si O O Si O O Si O Si O O Si O Si O Si O Si O O O O O Si O O Si O Si O O O O O O Si O O O O O O O Si O Si Si Si Si O Si O O O O O Si O O O O Hf O Hf Hf O O O O O O O O O Hf Hf O O O Hf O Hf O O O O Hf O Hf O O O Hf O Hf Hf O O O O Hf Hf Hf O Hf Hf O Hf O O O Hf Hf Hf O O O Hf O Hf O O O O O O O O Hf O O O La O O O La O O La O O O La La La O La O O O La O O O La O La La O La O", "tags": "101001111001011111000011000010001111110101010010000100011110101101010100221221221222211121211122222122112111212212211112111122121221112121111222111111111111111111111111111111", "positions_angstrom": [[2.809, 5.174, 10.309], [8.64, 5.703, 7.652], [1.914, 9.713, 9.29], [5.654, 4.928, 6.843], [6.681, 10.021, 8.952], [5.454, 0.512, 8.948], [10.45, 5.093, 11.661], [2.829, 5.163, 11.923], [1.569, 4.794, 9.336], [6.353, 4.644, 8.289], [8.553, 8.902, 7.534], [0.964, 2.811, 12.529], [1.719, 0.686, 8.633], [7.662, 0.676, 11.814], [9.787, 6.566, 11.349], [9.116, 0.607, 11.094], [4.307, 9.895, 8.624], [-0.04, 0.166, 11.993], [2.967, 1.622, 6.064], [2.766, 3.223, 5.753], [8.082, 9.222, 9.032], [2.188, 3.916, 8.122], [7.887, 7.844, 9.93], [0.827, 1.566, 11.398], [8.873, 7.211, 5.505], [7.969, 4.474, 8.499], [9.904, 9.843, 5.493], [2.728, 4.519, 6.707], [9.18, 4.344, 12.444], [0.227, 0.651, 6.034], [0.451, 7.987, 6.875], [4.494, 1.259, 5.571], [9.737, 2.043, 10.818], [9.138, 10.127, 9.824], [8.253, 4.412, 10.043], [3.212, 8.776, 9.081], [1.486, 1.673, 9.875], [7.271, 5.954, 11.861], [8.563, 2.838, 6.111], [2.446, 1.059, 12.088], [8.208, 5.837, 6.082], [5.461, 1.313, 10.378], [2.876, 1.287, 7.658], [5.497, 1.081, 13.085], [8.455, 3.114, 7.725], [5.592, 3.574, 5.977], [1.308, 5.473, 12.496], [9.53, 8.482, 6.321], [0.432, 0.506, 7.65], [6.58, 5.996, 6.034], [1.726, 0.815, 5.372], [3.766, 8.105, 10.441], [4.114, 5.325, 6.968], [0.811, 6.047, 8.661], [7.326, 1.817, 5.696], [2.526, 2.442, 12.943], [3.844, 6.329, 12.388], [8.274, 7.251, 11.401], [3.793, 7.975, 12.058], [1.43, 6.865, 7.409], [6.25, 1.585, 11.792], [1.761, 5.754, 6.258], [7.76, 4.399, 11.561], [0.411, 4.288, 10.338], [8.563, 4.352, 5.426], [3.396, 3.761, 12.495], [5.712, 1.647, 7.81], [6.752, 3.19, 11.885], [5.797, 2.002, 6.239], [0.795, 2.34, 17.614], [2.737, 7.598, 8.039], [9.898, 2.016, 5.73], [7.722, 3.874, 23.583], [9.196, 10.873, 24.967], [8.409, 2.526, 17.901], [9.197, 3.873, 24.968], [1.358, 9.123, 23.864], [7.701, 8.808, 17.962], [-0.008, 5.621, 25.335], [2.471, 7.373, 23.58], [1.089, 2.107, 21.7], [5.192, 7.375, 23.386], [8.05, 2.124, 25.396], [2.799, 5.623, 25.394], [7.72, 7.376, 23.584], [6.419, 4.466, 15.488], [5.082, 3.706, 21.183], [8.864, 7.901, 16.554], [-0.009, 9.124, 25.338], [6.482, 10.888, 19.648], [5.191, 10.873, 23.386], [5.047, 10.871, 21.174], [3.305, 6.976, 20.584], [-0.235, 7.54, 21.298], [-0.055, 3.872, 23.38], [5.24, 2.122, 25.343], [2.474, 3.873, 23.579], [8.051, 9.125, 25.396], [3.945, 3.872, 24.97], [3.894, 10.561, 19.419], [6.609, 2.124, 23.871], [2.798, 2.124, 25.393], [5.085, 8.514, 12.862], [1.166, 10.597, 19.592], [6.61, 5.624, 23.87], [9.096, 2.006, 21.399], [5.034, 7.502, 21.318], [-0.108, 10.862, 21.175], [-0.058, 10.872, 23.381], [6.013, 5.612, 21.563], [-0.057, 7.374, 23.381], [8.052, 5.626, 25.395], [7.73, 9.132, 20.008], [6.607, 9.124, 23.873], [1.361, 5.621, 23.864], [9.006, 10.836, 19.52], [1.967, 5.649, 19.76], [2.494, 9.017, 20.006], [-0.314, 3.964, 15.923], [3.942, 10.872, 24.971], [1.145, 9.123, 21.752], [6.469, 2.129, 21.688], [3.136, 8.307, 18.249], [-0.498, 3.942, 17.93], [1.359, 2.123, 23.864], [9.196, 7.374, 24.967], [6.44, 9.148, 21.716], [5.24, 5.622, 25.34], [9.152, 9.269, 21.483], [3.943, 7.372, 24.97], [5.195, 3.872, 23.386], [7.752, 2.084, 19.887], [3.798, 2.731, 17.346], [5.79, 0.388, 15.949], [2.798, 9.123, 25.392], [3.879, 9.226, 21.537], [-0.009, 2.124, 25.335], [8.574, 7.169, 20.29], [3.95, 2.029, 21.292], [0.821, 3.871, 19.67], [-0.221, 3.66, 21.336], [2.47, 10.873, 23.58], [7.72, 10.874, 23.583], [5.239, 9.123, 25.345], [8.605, 5.158, 14.944], [4.288, 8.403, 15.655], [1.52, 9.652, 15.185], [7.211, 7.408, 15.321], [2.589, 2.124, 19.311], [10.122, 7.025, 15.098], [-0.024, 8.634, 17.447], [-0.398, 10.837, 17.324], [0.769, 5.606, 21.625], [8.363, 8.373, 12.533], [3.147, 5.719, 15.418], [5.193, 9.318, 17.658], [2.175, 3.764, 16.027], [5.938, 2.591, 16.753], [0.946, 7.482, 19.734], [3.544, 10.242, 14.29], [6.159, 3.454, 19.435], [8.805, 4.114, 19.952], [1.437, 5.389, 17.818], [0.202, 8.723, 13.568], [8.942, 9.667, 15.356], [8.777, 5.759, 17.4], [5.967, 7.784, 19.564], [1.931, 7.52, 16.496], [2.869, 2.111, 14.458], [6.969, 9.649, 14.137], [5.11, 6.398, 14.65], [3.515, 4.374, 20.12], [7.213, 5.72, 19.157], [2.474, 8.576, 12.743]]}, "run_times": ["melt and quench of 2 cells with the learned potential PET-MAD, 64 runs (174 atoms): 2,395 to 6,739 s each on 4 vCPUs (AMD EPYC, Intel Xeon).", "r²SCAN relaxation, 128 runs (174 atoms): 139 to 1,175 s each on 16 vCPUs (AMD EPYC, Intel Xeon).", "HSE06 single point, 4 runs (174 atoms): 492 to 1,382 s each on 16 vCPUs (AMD EPYC, Intel Xeon)."]}